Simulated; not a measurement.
{"formula": "La3NiSn2", "space_group": "Pnma", "property": "relaxed structure and formation energy", "method": {"name": "r²SCAN", "program": "dft", "known_error": "On alloys and other crystals with few anions or none in our tests, it missed measured formation enthalpies by 0.05 eV per atom and volumes by 1.5% on average. Its competing phases and elements may have used any of our builds. Put on one zero, their energies agreed within 0.13 meV per atom in nine of ten, but about one magnetic run in fifty ended in another state."}, "notes": ["A learned potential took the relaxation's first steps, and DFT finished it. No distortion of lower symmetry was looked for, except any that an order of spins or orbitals brings, so the crystal may be unstable against one.", "The values with spin–orbit coupling rest on a further run, with no atom moved and the spins started along c. All the others leave it out.", "The hull is built from a list of measured and predicted phases of these elements, in the same method. Most of those were relaxed by a learned potential and then loosely by DFT, which in a few left the potential's cell as it was.", "In our tests the cohesive energies of 22 transition metals missed by 0.4 eV per atom on average, and a compound carries its elements' errors in proportion.", "The states at the Fermi level are averaged over about 0.1 eV.", "A label such as La1 counts that element's sites, in the structure's order.", "The formation energy is relative to double hcp La, ferromagnetic fcc Ni and grey Sn.", "Our list of phases has no other structure of this formula, so none was compared.", "r²SCAN puts grey tin, the reference for Sn, about 0.1 eV per atom too far below white tin, the metal (against the real difference in Mehl et al., arXiv:2010.07168). So a metal's formation energy can be about 0.1 eV too high for each Sn atom, as our fit to measured intermetallics also finds, with a wide scatter. That changes its energy above the hull only where elemental Sn is a competing phase.", "r²SCAN can give a metal moments that are too large, or that the real one lacks, and can choose the wrong order."], "caution": "Some of these results are doubtful; see the notes after them.", "values": {"formation_energy_eV_per_atom": -0.759, "energy_above_hull_meV_per_atom": 24, "cohesive_energy_eV_per_atom": 4.59, "band_gap_eV": 0.0, "states_at_fermi_level_per_eV_per_atom": 0.37, "unenhanced_sommerfeld_coefficient_mJ_per_K2_per_mol_of_atoms": 0.87, "density_g_per_cm3": 6.59, "volume_Å3_per_atom": 29.93, "magnetic_order": "ferromagnetic", "kind_of_order_is_decided_in_this_method": false, "net_moment_μB_per_formula_unit": 0.96, "formation_energy_with_spin_orbit_eV_per_atom": -0.762, "band_gap_with_spin_orbit_eV": 0.0, "states_at_fermi_level_with_spin_orbit_per_eV_per_atom": 0.37, "dimensions_of_bonding": 3, "is_polar": false, "nearest_neighbours_Å": {"Ni–Sn": 2.75, "La–Ni": 3.04}, "neighbours": {"La1": "1 Ni at 3.04 Å and 5 Sn (2 at 3.26, 2 at 3.33 and 1 at 3.61 Å)", "La2": "2 Ni at 3.06 Å, 5 Sn (4 at 3.24 to 3.37 and 1 at 3.92 Å) and 5 La (1 at 3.70, 2 at 4.09 and 2 at 4.13 Å)", "La3": "3 Ni (1 at 3.22 and 2 at 3.27 Å), 5 Sn (1 at 3.26, 2 at 3.33 and 2 at 3.35 Å) and 6 La at 3.70 to 4.20 Å", "Ni": "3 Sn at 2.75 Å and 6 La at 3.04 to 3.27 Å", "Sn1": "1 Ni at 2.75 Å and 8 La at 3.33 to 3.92 Å", "Sn2": "2 Ni at 2.75 Å (113° apart) and 7 La at 3.24 to 3.37 Å"}, "lowest_mixture_of_other_formulas": [{"formula": "La4Sn3", "space_group": "I-43d", "share_of_atoms": 0.778, "formation_energy_eV_per_atom": -0.931, "structure_is_by_analogy": true}, {"formula": "La2Ni7", "space_group": "P6_3/mmc", "share_of_atoms": 0.147, "formation_energy_eV_per_atom": -0.257, "structure_is_from": "the Materials Project"}, {"formula": "La7Ni16", "space_group": "I-42m", "share_of_atoms": 0.075, "formation_energy_eV_per_atom": -0.278, "structure_is_from": "the Materials Project"}], "energy_above_that_mixture_meV_per_atom": 24}, "structure": {"cell": {"a": 12.666, "b": 4.572, "c": 12.406}, "sites": [["La", "4c", 0.0608, 0.25, 0.1269], ["La", "4c", 0.2272, 0.25, 0.7995], ["La", "4c", 0.3842, 0.25, 0.0511], ["Ni", "4c", 0.1246, 0.25, 0.3634], ["Sn", "4c", 0.3007, 0.25, 0.4927], ["Sn", "4c", 0.4828, 0.25, 0.8086]], "relaxed_in": "r²SCAN", "before_relaxation": {"source": "a calculated one from the Alexandria database", "space_group": "Pnma", "cell": {"a": 12.709, "b": 4.592, "c": 12.221}, "sites": [["La", "4c", 0.0568, 0.25, 0.1248], ["La", "4c", 0.2298, 0.25, 0.7982], ["La", "4c", 0.383, 0.25, 0.0513], ["Ni", "4c", 0.1236, 0.25, 0.3631], ["Sn", "4c", 0.3013, 0.25, 0.4946], ["Sn", "4c", 0.4864, 0.25, 0.8074]]}}, "notes_on_the_results": {"notes": ["The relaxed crystal is itself among the listed phases, one from Alexandria.", "The magnetic order is undecided, since a rougher run with opposed spins, which are slight within the atomic spheres, ended near or below parallel spins and wasn't followed up."]}, "run_times": {"relaxation_and_ground_state": ["The learned potential PET-OMat, first guess at the structure, which DFT may not use (24 atoms): 11 s on 4 vCPUs (AMD EPYC).", "r²SCAN single point (24 atoms, 12 k-points, spin-polarised): 2.0 min on 4 vCPUs (Intel Xeon).", "r²SCAN single point, 11 runs: from 20 s (24 atoms, 60 k-points, light settings) to 2.0 min (48 atoms, 24 k-points, spin-polarised, light settings) on 16 vCPUs, summing to 10 min.", "r²SCAN relaxation, 2 runs (24 atoms, 72 k-points, 6 steps): 29 s and 2.2 min (spin-polarised) on 16 vCPUs.", "r²SCAN single point with band energies (24 atoms, 126 k-points, bands at 81 k-points, spin-polarised): 3.3 min on 16 vCPUs (Intel Xeon).", "r²SCAN single point with density of states (24 atoms, 32 k-points, 256-point k-mesh for the density of states, spin-polarised): 62 s on 16 vCPUs (Intel Xeon).", "r²SCAN+SOC single point with density of states (24 atoms, 32 k-points, 256-point k-mesh for the density of states): 6.9 min on 16 vCPUs (Intel Xeon).", "Together these used 6.5 vCPU-hours."]}}